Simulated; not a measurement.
{"material": "YTe on GaN(0001)", "family": "contacts to nitride semiconductors", "design": {"semiconductor": "GaN", "face": "(0001)", "contact": "YTe"}, "name": "YTe on GaN(0001)", "semiconductor": "GaN", "semiconductor_face": "(0001)", "contact": "YTe", "contact_structure": "relaxed from COD 9008769", "contact_space_group": "Fm-3m", "spin": "none, so any magnetic order is left out", "terminating_element": null, "segregated_element": null, "method": "Periodic cells of alternating semiconductor and contact, each with two interfaces and its own orientation of the contact, which takes the strain. The learned potential PET-MAD chose each cell's endings and arrangement. Our DFT code then relaxed all but the semiconductor's middle in r²SCAN (PAW, 480 eV). A barrier joins r²SCAN's Fermi level to the bulk's HSE06 band edges through the electrostatic potential in that middle, with spin–orbit coupling in the valence edge. It is the named face's, and the interface energy is the mean of that face's and the opposite one's. The interface energy is against the bulk semiconductor and the strained contact, whose strain energy is the learned potential's, at the chemical potentials given, which are in the middle of any range that is left free, and against the pure element for any added atoms. That with no reservoir has each cell at the potentials that favour it least, of those that the two crystals allow. A relaxation has settled once its forces are under 0.12 eV/Å and the next step promises under 0.03 eV, or once they are under 0.35 eV/Å and two steps have gained under 0.03 eV.", "check_against_measurements": {"summary": "This method failed its comparison with measurements on such contacts. Against published electron barriers of 13 contacts on GaN and AlN, it was 1.16 eV off (root mean square), though studies of n-type and p-type layers differ by more than that among themselves. Within one study, the difference between two contacts was 1.00 eV off, which is worse than the 0.42 eV of predicting none. AlGaN₂, BN, most compounds and interface energies are unchecked. That comparison came before the search was made to favour stoichiometric faces, and a rerun of most of its cases was still worse than predicting none. The calculated gaps of GaN and AlN are 3.15 and 5.61 eV, against a measured 3.43 (Liu et al., MRS Proceedings) and 6.02 (Physical Review B 82, 075208, 2010). So these values are this method's, and aren't known to be a real contact's.", "properties": {}}, "notes": ["with one cell, the barrier is that of the arrangement found, and another search could give a different one", "on this polar face the barrier is rough, as the potential's slope in the semiconductor's middle is followed in a straight line to the face", "every interface is clean and at 0 K; the search lets the outer 3 to 4 Å of each crystal mix, which for a reactive metal can take up most or all of the contact, as that may be only 11 Å thick", "the search is short and can miss the lowest arrangement, and the barriers have no image lowering or band bending", "the k-mesh is shifted to leave out the zone's centre, so states at a band's very edge aren't sampled; a negative barrier means that the Fermi level lies in the band, and its size is rough", "VASP supplied the band edges' small steps from the k-mesh to the true extrema, and the spin–orbit shift", "in choosing the cells, any more or less N than a stoichiometric face has was priced at whichever end of the semiconductor's range of chemical potentials favours it least", "the search could add or remove outer atoms, so the element that meets the contact needn't be the one that usually ends this face"], "caution": "Some of these results are doubtful; see the notes after them.", "electron_barrier_eV": 0.02, "hole_barrier_eV": 3.13, "hse06_band_gap_eV": 3.15, "interface_energy_J_per_m2": 0.62, "interface_energy_with_no_reservoir_J_per_m2": 1.76, "values_are": "means over the cells", "cells_without_a_result": 0, "barrier_standard_error_eV": 0.27, "barrier_standard_error_is": "from the 0.27 eV by which such a contact's cells usually scatter", "chemical_potentials_against_the_elements_eV": {"Ga": -0.65, "N": -0.65, "Y": -1.54, "Te": -1.54}, "cells": [{"contact_face": "(111)", "contact_strains_percent": [-3.2, -3.2], "area_angstrom2": 61.6, "formula": "Ga59N63Te12Y16", "electron_barrier_eV": 0.02, "hole_barrier_eV": 3.13, "interface_energy_J_per_m2": 0.62, "rough_electron_barrier_at_the_opposite_face_eV": 0.25, "depth_of_the_deepest_atom_whose_bonding_differs_from_the_bulks_angstrom": 5.5, "k_mesh": [4, 4, 1], "largest_force_eV_per_angstrom": 0.066, "relaxation_settled": true, "thickest_mixed_layer_angstrom": 0.4, "contact_atoms": 28, "contact_atoms_over_3.6_angstrom_from_the_semiconductors": 16, "structure_from_the_learned_potential": {"lattice_angstrom": [[-1.594, 8.284, 0.0], [-6.377, -5.523, 0.0], [2.447, 0.686, 36.343]], "species": ["Te", "Te", "Te", "Te", "Y", "Y", "Y", "N", "N", "N", "N", "N", "N", "N", "Y", "Ga", "Ga", "Ga", "Ga", "Ga", "Ga", "N", "N", "N", "N", "N", "N", "N", "Ga", "Ga", "Ga", "Ga", "Ga", "Ga", "Ga", "N", "N", "N", "N", "N", "N", "N", "Ga", "Ga", "Ga", "Ga", "Ga", "Ga", "Ga", "N", "N", "N", "N", "N", "N", "N", "Ga", "Ga", "Ga", "Ga", "Ga", "Ga", "Ga", "N", "N", "N", "N", "N", "N", "N", "Ga", "Ga", "Ga", "Ga", "Ga", "Ga", "Ga", "N", "N", "N", "N", "N", "N", "N", "Ga", "Ga", "Ga", "Ga", "Ga", "Ga", "Ga", "N", "N", "N", "N", "N", "N", "N", "Ga", "Ga", "Ga", "Ga", "Ga", "Ga", "Ga", "Ga", "Ga", "Ga", "N", "N", "N", "N", "N", "N", "N", "Ga", "Ga", "Ga", "Ga", "Ga", "Ga", "Ga", "N", "N", "N", "Ga", "N", "N", "N", "N", "Y", "Y", "Y", "Y", "Te", "Te", "Te", "Te", "Y", "Y", "Y", "Y", "Te", "Te", "Te", "Te", "Y", "Y", "Y", "Y"], "cartesian_positions_angstrom": [[-7.275, -0.379, -14.586], [-6.194, -4.5, -14.579], [-3.95, 2.174, -14.653], [-3.185, -1.833, -14.229], [-1.91, 0.611, -12.4], [-3.296, 4.108, -12.392], [-5.933, -1.964, -12.388], [-1.59, 2.76, -11.137], [-0.317, 0.128, -10.92], [-6.323, -0.342, -10.912], [-4.513, 2.971, -10.915], [-3.148, 5.541, -10.687], [-3.22, 0.023, -10.688], [-4.779, -2.804, -10.678], [-6.378, 1.84, -10.53], [-3.195, 1.881, -10.046], [-6.405, -3.712, -10.046], [-1.549, 4.59, -10.045], [-4.726, -0.941, -9.978], [-4.783, 4.657, -9.979], [-1.636, -0.954, -9.985], [-6.375, 1.841, -8.192], [-3.174, 1.86, -8.13], [-6.396, -3.681, -8.129], [-1.581, 4.583, -8.128], [-4.787, 4.606, -8.071], [-4.772, -0.915, -8.07], [-1.591, -0.929, -8.075], [-4.812, 2.747, -7.469], [-6.371, 0.035, -7.468], [-7.94, 2.742, -7.469], [-4.794, -2.759, -7.438], [-3.175, 0.012, -7.438], [-3.18, 5.51, -7.438], [-1.592, 2.762, -7.432], [-4.786, -2.763, -5.509], [-6.379, 0.001, -5.526], [-3.186, 0.005, -5.509], [-4.78, 2.758, -5.526], [0.004, 0.003, -5.526], [-1.593, 2.762, -5.509], [-3.183, 5.52, -5.509], [-6.376, -3.686, -4.86], [-1.588, 4.605, -4.859], [-4.785, -0.918, -4.865], [-6.375, 1.842, -4.867], [-1.588, -0.918, -4.865], [-3.191, 1.844, -4.86], [-4.781, 4.598, -4.865], [-6.377, -3.682, -2.917], [-1.594, 4.602, -2.917], [-4.783, -0.92, -2.917], [-6.377, 1.841, -2.917], [-1.594, -0.92, -2.917], [-3.188, 1.841, -2.917], [-4.783, 4.602, -2.917], [-4.783, -2.761, -2.277], [-6.377, 0.0, -2.277], [-3.188, 0.0, -2.277], [-4.783, 2.761, -2.277], [0.0, 0.0, -2.277], [-1.594, 2.761, -2.277], [-3.188, 5.522, -2.277], [-4.783, -2.761, -0.32], [-6.377, 0.0, -0.32], [-3.188, 0.0, -0.32], [-4.783, 2.761, -0.32], [0.0, 0.0, -0.32], [-1.594, 2.761, -0.32], [-3.188, 5.522, -0.32], [-6.377, -3.682, 0.32], [-1.594, 4.602, 0.32], [-4.783, -0.92, 0.32], [-6.377, 1.841, 0.32], [-1.594, -0.92, 0.32], [-3.188, 1.841, 0.32], [-4.783, 4.602, 0.32], [-6.377, -3.682, 2.277], [-1.594, 4.602, 2.277], [-4.783, -0.92, 2.277], [-6.377, 1.841, 2.277], [-1.594, -0.92, 2.277], [-3.188, 1.841, 2.277], [-4.783, 4.602, 2.277], [-4.783, -2.761, 2.917], [-6.377, 0.0, 2.917], [-3.188, 0.0, 2.917], [-4.783, 2.761, 2.917], [0.0, 0.0, 2.917], [-1.594, 2.761, 2.917], [-3.188, 5.522, 2.917], [-4.811, -2.814, 4.861], [-6.344, 0.018, 4.954], [-3.18, 0.065, 4.832], [-4.808, 2.75, 4.953], [-0.039, -0.009, 4.947], [-1.585, 2.794, 4.917], [-3.159, 5.453, 4.84], [-6.439, -3.689, 5.59], [-1.533, 4.604, 5.604], [-4.712, -0.93, 5.533], [-6.419, 1.856, 5.629], [-1.662, -0.966, 5.521], [-3.167, 1.902, 5.55], [-4.784, 4.598, 5.252], [-3.232, 6.008, 7.656], [-4.766, -2.294, 7.66], [-3.245, 0.113, 7.877], [-3.184, 2.021, 7.587], [-6.402, -3.41, 7.623], [-1.636, 4.802, 7.643], [-6.44, 2.044, 7.643], [-4.789, 4.914, 8.146], [-1.64, -0.589, 8.621], [-4.812, -0.65, 8.642], [-4.78, 2.92, 8.25], [-6.321, -5.161, 8.424], [-6.525, 0.257, 8.446], [-1.629, 2.99, 8.508], [-4.803, 4.944, 10.195], [-1.636, -0.632, 10.491], [-4.797, -0.667, 10.516], [-4.802, 3.018, 10.241], [-1.527, 8.568, 10.433], [-6.434, 0.361, 10.457], [-6.341, 2.163, 10.863], [-1.607, 3.018, 10.656], [-3.366, 5.843, 11.144], [-3.221, 0.105, 11.328], [-4.63, -2.465, 11.183], [-3.401, 2.203, 11.756], [-1.514, 4.992, 11.786], [-6.361, -3.568, 11.818], [-3.191, -1.648, 12.767], [-6.286, 2.115, 13.811], [-2.186, 0.834, 14.48], [-5.668, -1.996, 14.557], [-3.104, 4.703, 14.518], [-1.573, 3.024, 16.546], [-4.766, 0.488, 16.157], [-2.105, 7.157, 16.154], [-5.621, 4.178, 16.212], [-7.01, -0.144, 18.124], [-3.968, 2.558, 18.261], [-6.336, -4.393, 18.134], [-3.109, -1.618, 17.888], [-2.324, 0.554, 19.923], [-5.454, -2.068, 19.869], [-3.024, 4.955, 19.9], [-6.427, 2.15, 20.021]]}, "structure_relaxed_in_r2scan": {"lattice_angstrom": [[-1.594, 8.284, 0.0], [-6.377, -5.523, 0.0], [2.486, 0.771, 36.231]], "species": ["Te", "Te", "Te", "Te", "Y", "Y", "Y", "N", "N", "N", "N", "N", "N", "N", "Y", "Ga", "Ga", "Ga", "Ga", "Ga", "Ga", "N", "N", "N", "N", "N", "N", "N", "Ga", "Ga", "Ga", "Ga", "Ga", "Ga", "Ga", "N", "N", "N", "N", "N", "N", "N", "Ga", "Ga", "Ga", "Ga", "Ga", "Ga", "Ga", "N", "N", "N", "N", "N", "N", "N", "Ga", "Ga", "Ga", "Ga", "Ga", "Ga", "Ga", "N", "N", "N", "N", "N", "N", "N", "Ga", "Ga", "Ga", "Ga", "Ga", "Ga", "Ga", "N", "N", "N", "N", "N", "N", "N", "Ga", "Ga", "Ga", "Ga", "Ga", "Ga", "Ga", "N", "N", "N", "N", "N", "N", "N", "Ga", "Ga", "Ga", "Ga", "Ga", "Ga", "Ga", "Ga", "Ga", "Ga", "N", "N", "N", "N", "N", "N", "N", "Ga", "Ga", "Ga", "Ga", "Ga", "Ga", "Ga", "N", "N", "N", "Ga", "N", "N", "N", "N", "Y", "Y", "Y", "Y", "Te", "Te", "Te", "Te", "Y", "Y", "Y", "Y", "Te", "Te", "Te", "Te", "Y", "Y", "Y", "Y"], "cartesian_positions_angstrom": [[-7.317, -0.357, -14.485], [-6.214, -4.469, -14.522], [-3.992, 2.124, -14.535], [-3.212, -1.816, -14.13], [-1.938, 0.586, -12.43], [-3.323, 4.152, -12.433], [-5.909, -1.979, -12.417], [-1.595, 2.762, -11.009], [-0.323, 0.123, -10.894], [-6.321, -0.342, -10.883], [-4.515, 2.981, -10.891], [-3.151, 5.541, -10.653], [-3.223, 0.027, -10.65], [-4.784, -2.803, -10.643], [-6.377, 1.84, -10.601], [-3.184, 1.891, -10.054], [-6.422, -3.704, -10.051], [-1.556, 4.574, -10.054], [-4.733, -0.944, -9.979], [-4.783, 4.657, -9.979], [-1.641, -0.949, -9.984], [-6.377, 1.842, -8.193], [-3.178, 1.862, -8.106], [-6.4, -3.682, -8.105], [-1.582, 4.583, -8.106], [-4.79, 4.606, -8.05], [-4.775, -0.915, -8.049], [-1.593, -0.928, -8.054], [-4.812, 2.745, -7.481], [-6.376, 0.034, -7.482], [-7.943, 2.744, -7.482], [-4.799, -2.76, -7.448], [-3.179, 0.015, -7.448], [-3.18, 5.508, -7.447], [-1.595, 2.762, -7.435], [-4.788, -2.763, -5.499], [-6.38, 0.005, -5.517], [-3.186, 0.006, -5.498], [-4.785, 2.756, -5.516], [0.006, 0.001, -5.517], [-1.594, 2.761, -5.495], [-3.184, 5.518, -5.498], [-6.377, -3.688, -4.866], [-1.589, 4.605, -4.866], [-4.786, -0.917, -4.875], [-6.377, 1.841, -4.871], [-1.589, -0.919, -4.874], [-3.193, 1.844, -4.866], [-4.784, 4.597, -4.874], [-6.377, -3.682, -2.917], [-1.594, 4.602, -2.917], [-4.783, -0.92, -2.917], [-6.377, 1.841, -2.917], [-1.594, -0.92, -2.917], [-3.188, 1.841, -2.917], [-4.783, 4.602, -2.917], [-4.783, -2.761, -2.277], [-6.377, 0.0, -2.277], [-3.188, 0.0, -2.277], [-4.783, 2.761, -2.277], [0.0, 0.0, -2.277], [-1.594, 2.761, -2.277], [-3.188, 5.522, -2.277], [-4.783, -2.761, -0.32], [-6.377, 0.0, -0.32], [-3.188, 0.0, -0.32], [-4.783, 2.761, -0.32], [0.0, 0.0, -0.32], [-1.594, 2.761, -0.32], [-3.188, 5.522, -0.32], [-6.377, -3.682, 0.32], [-1.594, 4.602, 0.32], [-4.783, -0.92, 0.32], [-6.377, 1.841, 0.32], [-1.594, -0.92, 0.32], [-3.188, 1.841, 0.32], [-4.783, 4.602, 0.32], [-6.377, -3.682, 2.277], [-1.594, 4.602, 2.277], [-4.783, -0.92, 2.277], [-6.377, 1.841, 2.277], [-1.594, -0.92, 2.277], [-3.188, 1.841, 2.277], [-4.783, 4.602, 2.277], [-4.783, -2.761, 2.917], [-6.377, 0.0, 2.917], [-3.188, 0.0, 2.917], [-4.783, 2.761, 2.917], [0.0, 0.0, 2.917], [-1.594, 2.761, 2.917], [-3.188, 5.522, 2.917], [-4.815, -2.841, 4.803], [-6.366, 0.044, 4.911], [-3.177, 0.047, 4.881], [-4.791, 2.742, 4.933], [-0.023, 0.02, 4.906], [-1.583, 2.805, 4.915], [-3.155, 5.429, 4.803], [-6.423, -3.667, 5.602], [-1.537, 4.63, 5.624], [-4.757, -0.952, 5.548], [-6.423, 1.879, 5.616], [-1.612, -0.982, 5.545], [-3.156, 1.895, 5.574], [-4.785, 4.604, 5.235], [-3.202, 6.1, 7.633], [-4.773, -2.184, 7.618], [-3.219, 0.377, 8.176], [-3.168, 2.164, 7.601], [-6.396, -3.35, 7.62], [-1.6, 4.876, 7.65], [-6.413, 2.135, 7.61], [-4.782, 5.023, 8.129], [-1.636, -0.488, 8.605], [-4.776, -0.535, 8.624], [-4.79, 3.041, 8.254], [-6.29, -5.088, 8.432], [-6.503, 0.361, 8.443], [-1.582, 3.098, 8.542], [-4.781, 5.047, 10.18], [-1.59, -0.55, 10.494], [-4.808, -0.583, 10.511], [-4.786, 3.115, 10.214], [-1.485, 8.653, 10.41], [-6.439, 0.456, 10.425], [-6.309, 2.252, 10.943], [-1.589, 3.102, 10.618], [-3.334, 5.932, 11.126], [-3.214, 0.217, 11.261], [-4.621, -2.385, 11.152], [-3.398, 2.299, 11.757], [-1.485, 5.073, 11.776], [-6.338, -3.501, 11.81], [-3.179, -1.548, 12.746], [-6.285, 2.158, 13.768], [-2.165, 0.884, 14.433], [-5.672, -1.888, 14.484], [-3.16, 4.73, 14.445], [-1.556, 3.125, 16.473], [-4.777, 0.568, 16.169], [-2.092, 7.212, 16.137], [-5.662, 4.21, 16.162], [-7.004, -0.071, 18.084], [-3.961, 2.672, 18.234], [-6.352, -4.312, 18.102], [-3.116, -1.573, 17.853], [-2.338, 0.608, 19.865], [-5.496, -1.972, 19.841], [-2.964, 5.054, 19.87], [-6.438, 2.2, 19.96]]}}], "notes_on_the_results": {"notes": ["at electron barriers under 0.29 eV the Fermi level is inside r²SCAN's own conduction band, whose electrons may hold the barrier up", "the search could add or remove atoms at the chemical potentials given, as if from a reservoir, and the interface energy includes what that gained; had the two crystals been their only source, with pure elements left over, the same cells would give 1.76 J/m², or less if those elements reacted in turn"]}, "run_times": ["structure search with the learned potential PET-MAD (150 atoms): 558 s on 16 vCPUs (Intel Xeon).", "r²SCAN relaxation in our DFT code (150 atoms): 181 s on 16 vCPUs (AMD EPYC).", "r²SCAN single point in our DFT code (150 atoms): 483 s on 16 vCPUs (AMD EPYC)."]}